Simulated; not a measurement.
{"formula": "Sr3Mg2Ag4", "space_group": "C2/m", "property": "plasma frequency and Fermi velocity", "method": {"name": "r²SCAN", "program": "The DFT code and BoltzTraP2 26.3.1", "known_error": "In our tests on 28 metals, its plasma frequencies missed the measured ones by 13% in the median and were mostly too high, most of all in the magnets Fe and FeSn, at 1.7 and 2.6 times the measured."}, "notes": ["BoltzTraP2 interpolated the bands from 4942 irreducible k-points. The sums over the Fermi surface are at 300 K, without spin–orbit coupling. The plasma frequency is Drude's, unscreened. All electrons are taken to have one mean free path λ, which isn't calculated. Correlations that make electrons heavier are left out."], "structure": {"cell": {"a": 11.502, "b": 4.684, "c": 9.479, "beta": 99.05}, "sites": [["Sr", "2a", 0, 0, 0], ["Sr", "4i", 0.3756, 0, 0.6176], ["Mg", "4i", 0.3191, 0, 0.2176], ["Ag", "4i", 0.0857, 0, 0.6341], ["Ag", "4i", 0.2685, 0, 0.9174]], "relaxed_in": "r²SCAN", "starting_structure": "a calculated one from the Alexandria database"}, "values": {"plasma_frequency_eV": 4.28, "rms_fermi_velocity_1e5_m_per_s": 6.04, "resistivity_times_mean_free_path_1e-16_ohm_m2": 17.5, "lowest_plasma_frequency_eV": 3.05, "highest_plasma_frequency_eV": 5.03, "resistivity_times_mean_free_path_along_best_axis_1e-16_ohm_m2": 13.3, "resistivity_times_mean_free_path_along_worst_axis_1e-16_ohm_m2": 30.9}, "ground_state": {"method": "r²SCAN", "program": "dft", "energy_above_hull_meV_per_atom": 14, "magnetic_order": "none"}, "notes_on_the_results": {"notes": ["The plasma frequency is 5.03 eV along b, 4.51 at 13° from the normal to the ab plane and 3.05 at 13° from a, with a root mean square of 4.28. On their own k-mesh, these sums have 0.54 states per eV and atom at the Fermi level.", "The resistivity times λ is 13.3 × 10⁻¹⁶ Ω m² along b, 15.6 at 12° from the normal to the ab plane and 30.9 at 12° from a, with a harmonic mean of 17.5."]}, "run_times": {"this_property": ["r²SCAN single point with band energies, 13 runs (9 atoms, 200 k-points): from 10 s (bands at 86 k-points) to 32 s (bands at 320 k-points) on 16 vCPUs (AMD EPYC), summing to 5.0 min.", "BoltzTraP2, band interpolation and Boltzmann transport, 4 runs (9 atoms, 6 bands): from 6 s (86 irreducible k-points) to 17 s (1,662 irreducible k-points) on 4 vCPUs (AMD EPYC), summing to 38 s.", "BoltzTraP2, band interpolation and Boltzmann transport (9 atoms, 6 bands, 4,942 irreducible k-points): 3.4 min on 32 vCPUs (AMD EPYC).", "Together these used 3.2 vCPU-hours."]}}